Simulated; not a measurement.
{"formula": "NaMnTiS4", "space_group": "P2/m", "property": "plasma frequency and Fermi velocity", "method": {"name": "r²SCAN", "program": "The DFT code and BoltzTraP2 26.3.1", "known_error": "In our tests on 28 metals, its plasma frequencies missed the measured ones by 13% in the median and were mostly too high, most of all in the magnets Fe and FeSn, at 1.7 and 2.6 times the measured."}, "notes": ["BoltzTraP2 interpolated the bands from 2822 irreducible k-points. The sums over the Fermi surface are at 300 K, without spin–orbit coupling. The plasma frequency is Drude's, unscreened. All electrons are taken to have one mean free path λ, which isn't calculated. Correlations that make electrons heavier are left out.", "These are the figures of the magnetic order that is given, and can change much with that order.", "The remaining notes are on the crystal's structure and ground state.", "Without a U, r²SCAN can turn an insulating sulfide or selenide with moments into a metal, as r²SCAN did GaV₄S₈ in our tests, though most such metals had no gap in HSE06 either.", "r²SCAN can give a metal moments that are too large, or that the real one lacks, and can choose the wrong order."], "caution": "Some of these results are doubtful; see the notes after them.", "structure": {"cell": {"a": 5.994, "b": 3.525, "c": 6.887, "beta": 89.99}, "sites": [["Na", "1a", 0, 0, 0], ["Mn", "1h", 0.5, 0.5, 0.5], ["Ti", "1c", 0, 0, 0.5], ["S", "2m", 0.331, 0, 0.695], ["S", "2n", 0.1664, 0.5, 0.298]], "relaxed_in": "r²SCAN", "starting_structure": "a calculated one, made by putting other elements into a structure from the Materials Project or the Crystallography Open Database and relaxing it with the learned potential PET-OMat"}, "values": {"plasma_frequency_eV": 1.27, "rms_fermi_velocity_1e5_m_per_s": 2.8, "resistivity_times_mean_free_path_1e-16_ohm_m2": 92.3, "lowest_plasma_frequency_eV": 0.3, "highest_plasma_frequency_eV": 1.82, "resistivity_times_mean_free_path_along_best_axis_1e-16_ohm_m2": 47.9, "resistivity_times_mean_free_path_along_worst_axis_1e-16_ohm_m2": null, "spin_polarisation_of_current_percent": 100}, "ground_state": {"method": "r²SCAN", "program": "dft", "energy_above_hull_meV_per_atom": 19, "magnetic_order": "ferromagnetic", "kind_of_order_is_decided_in_this_method": false}, "notes_on_the_results": {"notes": ["The plasma frequency is 1.82 eV along a, 1.21 along b and 0.30 along c, with a root mean square of 1.27.", "The resistivity times λ is 47.9 × 10⁻¹⁶ Ω m² along a, 92.2 along b and 1200 along c, with a harmonic mean of 92.3. A product of over 999 isn't given as a value, since it is only rough, and the k-mesh's noise can make it far too low.", "The mean plasma frequency is 1.27 eV for the majority spin and 0.03 eV for the minority spin, which add in squares. In these sums the two spins have 0.16 and 0.00 states per eV and atom. With one relaxation time, the current's spin polarisation is 100%, in favour of the majority spin.", "In this method it has few carriers, whose number rests on a slight overlap of the bands, so these figures are only rough.", "The remaining notes are on the crystal's structure and ground state.", "The magnetic order is undecided, since the lowest states are too close to rank with confidence."]}, "run_times": {"this_property": ["r²SCAN single point with band energies, 9 runs (7 atoms, 588 k-points, spin-polarised): from 11 s (bands at 143 k-points) to 40 s (bands at 1,000 k-points) on 16 vCPUs, summing to 3.6 min.", "BoltzTraP2, band interpolation and Boltzmann transport, 4 runs (7 atoms, 5 bands): from 2 s (143 irreducible k-points) to 57 s (2,822 irreducible k-points) on 4 vCPUs (Intel Xeon), summing to 68 s.", "Together these used 63 vCPU-minutes."]}}